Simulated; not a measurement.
{"material": "amorphous Ti₀.₈La₀.₂O₁.₁₆N₀.₅ on 4H-SiC", "family": "amorphous insulators on GaN and silicon carbide", "design": {"channel": "4H-SiC", "host": "Ti", "guest": "La", "share": 0.2, "nitrogen": 0.3}, "what": "one cell of amorphous Ti₀.₈La₀.₂O₁.₁₆N₀.₅", "formula": "La8Ti32N20O46", "method": "Quenched from the melt with the learned potential PET-MAD, which also gave the vibrations, and relaxed with its cell in r²SCAN (our DFT code). The gap with vibrations is from one snapshot, so its difference from the gap at rest is noisy. A gap is at Γ. It passes over one filled level for every 20 anions, and up to as many empty ones that are spread over fewer than ten atoms. The optical permittivity is from r²SCAN in VASP.", "check_against_measurements": {"summary": "Barriers for holes were compared with 18 photoemission values from three groups, mostly of simple oxides on GaN. A change of insulator within one group's values was 0.63 eV off, against 1.03 eV for predicting no change, but among the metal oxides alone it was hardly better than predicting no change. Barriers for electrons failed the same check (1.6 eV off, no better than no change), and oxynitrides, the interface's own dipole and the other properties are unchecked.", "properties": {"barrier for holes": {"bar": "missed, with an error in a change of 0.63 eV, where 0.5 was allowed and predicting no change gives 1.03", "least_change_taken_as_resolved": "0.65 eV"}}, "failed": {"barrier for electrons": "an error in a change of 1.63 eV, against a bar of 0.50 and 1.60 for predicting no change"}}, "known_limit": "Against 12 measured cases on GaN and SiC, ten of this method's conduction edges were within about 0.8 eV, as often high as low. MgO's was about 3 eV too low, and that of an oxide of Al and Ti 1.5 eV too high. So a change in the barrier for electrons between insulators was no better than predicting none.", "caveats": ["By our own rule, a cell is partly crystallised if its cations' strongest Bragg peak is over half a perfect crystal's. Glassy ones have 0.15 to 0.4 of it, and some lie between.", "The hybrid's gaps of these glasses can miss those of real films by about 2 eV either way. Silica's is 9.9 eV against a measured 8.9 (Afanas'ev and Stesmans, 2000), and MgO's barriers on GaN are 2.3 eV for holes and 0.1 for electrons, against a measured 1.2 and 2.8 (Supardan and colleagues, 2019)."], "quench_ps": 14.1, "partly_crystallised": false, "gap_ev": {"r2scan": 2.388, "hse06": 3.308, "dielectric_dependent_pbe0": 3.43, "dielectric_dependent_pbe0_with_vibrations": 3.156}, "cations": {"La": {"anions_around": 7.5, "median_bond_angstrom": 2.523}, "Ti": {"anions_around": 5.125, "median_bond_angstrom": 1.936}}, "largest_force_left_ev_angstrom": 0.042, "structure_from_learned_potential": {"lattice_angstrom": [[11.186, 0.0, 0.0], [0.0, 11.186, 0.0], [0.0, 0.0, 11.186]], "sites_fractional": [["O", 0.4626, 0.3658, 0.7356], ["O", 0.6221, 0.8137, 0.1718], ["O", 0.1601, 0.4669, 0.0644], ["O", 0.4919, 0.1821, 0.5598], ["O", 0.9275, 0.6553, 0.6428], ["O", 0.683, 0.0727, 0.4501], ["Ti", 0.6981, 0.4517, 0.5404], ["Ti", 0.3295, 0.6113, 0.2177], ["Ti", 0.0628, 0.6248, 0.0444], ["Ti", 0.0057, 0.8812, 0.0163], ["Ti", 0.3372, 0.6118, 0.6963], ["La", 0.9066, 0.2785, 0.6858], ["Ti", 0.609, 0.4589, 0.2997], ["N", 0.021, 0.1749, 0.5446], ["O", 0.1563, 0.6051, 0.5052], ["O", 0.9336, 0.142, 0.3225], ["Ti", 0.9249, 0.6722, 0.8283], ["N", 0.406, 0.5686, 0.0751], ["O", 0.9483, 0.8444, 0.821], ["Ti", 0.3907, 0.3099, 0.2522], ["O", 0.3631, 0.5115, 0.56], ["O", 0.1498, 0.6409, 0.2199], ["Ti", 0.6252, 0.6049, 0.8282], ["La", 0.8157, 0.4564, 0.0017], ["O", 0.8265, 0.7566, 0.2262], ["O", 0.4045, 0.767, 0.1412], ["N", 0.0204, 0.5463, 0.8943], ["O", 0.8226, 0.9194, 0.0125], ["O", 0.6993, 0.7913, 0.4541], ["Ti", 0.1226, 0.1116, 0.8348], ["Ti", 0.7625, 0.7805, 0.0619], ["Ti", 0.1205, 0.4423, 0.8101], ["O", 0.504, 0.6066, 0.2977], ["Ti", 0.6188, 0.3168, 0.7987], ["O", 0.52, 0.3773, 0.1834], ["O", 0.093, 0.2771, 0.2169], ["N", 0.1593, 0.0164, 0.6919], ["O", 0.84, 0.2623, 0.0867], ["Ti", 0.3398, 0.1386, 0.46], ["O", 0.4875, 0.8829, 0.3554], ["O", 0.2844, 0.1612, 0.8926], ["N", 0.9558, 0.6561, 0.4019], ["Ti", 0.5931, 0.2031, 0.4189], ["Ti", 0.2372, 0.4513, 0.4565], ["O", 0.3215, 0.2557, 0.1237], ["Ti", 0.4376, 0.3518, 0.5775], ["N", 0.5553, 0.1929, 0.8861], ["La", 0.8395, 0.9376, 0.3409], ["N", 0.9121, 0.7026, 0.0183], ["N", 0.2708, 0.5107, 0.8094], ["La", 0.5819, 0.9619, 0.6121], ["N", 0.1817, 0.1021, 0.3918], ["O", 0.7086, 0.3027, 0.3193], ["Ti", 0.851, 0.6085, 0.2814], ["N", 0.4191, 0.9554, 0.7757], ["O", 0.9298, 0.9477, 0.5607], ["O", 0.0764, 0.4099, 0.4073], ["N", 0.6248, 0.7042, 0.9706], ["N", 0.3474, 0.9748, 0.524], ["N", 0.7891, 0.5878, 0.8315], ["Ti", 0.2938, 0.9168, 0.6747], ["N", 0.2894, 0.2995, 0.5036], ["N", 0.5491, 0.3932, 0.4481], ["O", 0.0821, 0.2824, 0.838], ["O", 0.8659, 0.4345, 0.5343], ["O", 0.7377, 0.0704, 0.1956], ["Ti", 0.811, 0.2045, 0.2321], ["Ti", 0.0859, 0.0232, 0.5393], ["Ti", 0.1194, 0.7063, 0.3788], ["Ti", 0.5529, 0.6528, 0.1154], ["N", 0.2861, 0.4548, 0.2935], ["O", 0.3128, 0.9573, 0.2347], ["La", 0.1749, 0.0879, 0.1466], ["Ti", 0.1139, 0.4343, 0.2139], ["O", 0.143, 0.7604, 0.9998], ["La", 0.7498, 0.1093, 0.956], ["O", 0.1301, 0.8647, 0.4241], ["Ti", 0.5395, 0.7406, 0.4147], ["O", 0.7412, 0.8183, 0.6892], ["N", 0.4514, 0.1682, 0.332], ["O", 0.7309, 0.0336, 0.7475], ["La", 0.3821, 0.3867, 0.9566], ["Ti", 0.4275, 0.0786, 0.8933], ["O", 0.6885, 0.3147, 0.6383], ["Ti", 0.3023, 0.8909, 0.3813], ["O", 0.0637, 0.4445, 0.6573], ["N", 0.664, 0.5813, 0.6325], ["O", 0.2595, 0.7579, 0.7196], ["O", 0.7296, 0.5463, 0.3877], ["O", 0.0164, 0.9223, 0.17], ["O", 0.4656, 0.6575, 0.7857], ["O", 0.9538, 0.5125, 0.1829], ["Ti", 0.067, 0.2269, 0.3972], ["O", 0.4801, 0.7546, 0.5546], ["O", 0.6938, 0.5508, 0.1614], ["O", 0.9447, 0.0909, 0.7894], ["Ti", 0.9914, 0.5426, 0.5379], ["Ti", 0.8754, 0.9544, 0.7216], ["La", 0.3597, 0.7811, 0.9305], ["N", 0.0909, 0.0169, 0.9641], ["N", 0.451, 0.9799, 0.0275], ["O", 0.5986, 0.4547, 0.9024], ["Ti", 0.7679, 0.7042, 0.586], ["O", 0.7783, 0.2992, 0.8568], ["O", 0.3045, 0.7257, 0.3607], ["Ti", 0.4766, 0.9109, 0.1739]]}, "structure_after_r2scan": {"lattice_angstrom": [[11.17, -0.14, 0.169], [-0.14, 11.154, 0.084], [0.169, 0.084, 11.257]], "sites_fractional": [["O", 0.4653, 0.3715, 0.7375], ["O", 0.6253, 0.8211, 0.1666], ["O", 0.1686, 0.4641, 0.0636], ["O", 0.4839, 0.1863, 0.5629], ["O", 0.9277, 0.6628, 0.6387], ["O", 0.6732, 0.0744, 0.4523], ["Ti", 0.701, 0.4513, 0.5414], ["Ti", 0.3305, 0.6091, 0.2207], ["Ti", 0.0662, 0.6181, 0.0429], ["Ti", 0.0162, 0.8776, 0.0186], ["Ti", 0.3486, 0.621, 0.6909], ["La", 0.9076, 0.2769, 0.6842], ["Ti", 0.6119, 0.4631, 0.3023], ["N", 0.9995, 0.1634, 0.5349], ["O", 0.1536, 0.6011, 0.4967], ["O", 0.9224, 0.1361, 0.3112], ["Ti", 0.9334, 0.6692, 0.8218], ["N", 0.4103, 0.5732, 0.0761], ["O", 0.946, 0.8407, 0.8211], ["Ti", 0.3935, 0.3113, 0.2437], ["O", 0.359, 0.5123, 0.5577], ["O", 0.1564, 0.6347, 0.2179], ["Ti", 0.6314, 0.6119, 0.8288], ["La", 0.8123, 0.4574, 0.0018], ["O", 0.8256, 0.7622, 0.2315], ["O", 0.4085, 0.7693, 0.1422], ["N", 0.023, 0.5446, 0.8956], ["O", 0.8364, 0.9231, 0.0192], ["O", 0.6914, 0.7932, 0.4664], ["Ti", 0.1235, 0.1125, 0.8307], ["Ti", 0.7719, 0.7811, 0.0646], ["Ti", 0.1211, 0.4435, 0.8033], ["O", 0.5078, 0.6082, 0.3009], ["Ti", 0.621, 0.3199, 0.798], ["O", 0.529, 0.3823, 0.1846], ["O", 0.0951, 0.27, 0.2119], ["N", 0.1539, 0.0206, 0.6854], ["O", 0.834, 0.2608, 0.0825], ["Ti", 0.3317, 0.143, 0.4662], ["O", 0.4913, 0.8749, 0.3575], ["O", 0.283, 0.1677, 0.8884], ["N", 0.9597, 0.6504, 0.3943], ["Ti", 0.5853, 0.2083, 0.4238], ["Ti", 0.2336, 0.4442, 0.4585], ["O", 0.332, 0.2543, 0.1145], ["Ti", 0.4336, 0.3575, 0.5834], ["N", 0.5549, 0.1919, 0.8821], ["La", 0.8169, 0.9407, 0.3419], ["N", 0.9172, 0.6992, 0.0243], ["N", 0.2716, 0.5141, 0.8002], ["La", 0.5819, 0.9647, 0.6189], ["N", 0.1762, 0.1041, 0.3944], ["O", 0.7059, 0.3034, 0.3192], ["Ti", 0.8544, 0.6095, 0.2743], ["N", 0.4119, 0.9596, 0.7768], ["O", 0.9205, 0.9336, 0.5655], ["O", 0.077, 0.3989, 0.403], ["N", 0.6349, 0.7064, 0.9721], ["N", 0.3507, 0.9759, 0.5261], ["N", 0.7954, 0.5883, 0.8302], ["Ti", 0.2888, 0.9198, 0.6757], ["N", 0.2827, 0.2986, 0.5208], ["N", 0.5519, 0.3958, 0.4541], ["O", 0.0826, 0.282, 0.83], ["O", 0.8678, 0.4328, 0.5321], ["O", 0.7193, 0.071, 0.1948], ["Ti", 0.8007, 0.2033, 0.2283], ["Ti", 0.0781, 0.0194, 0.5363], ["Ti", 0.1231, 0.7066, 0.3735], ["Ti", 0.5568, 0.6587, 0.1161], ["N", 0.2892, 0.4472, 0.2938], ["O", 0.3222, 0.9625, 0.2431], ["La", 0.1843, 0.0839, 0.1422], ["Ti", 0.1153, 0.4288, 0.2126], ["O", 0.1498, 0.7564, 0.9983], ["La", 0.7466, 0.1078, 0.955], ["O", 0.1371, 0.8621, 0.4296], ["Ti", 0.5343, 0.7344, 0.4231], ["O", 0.7253, 0.8109, 0.7056], ["N", 0.4444, 0.1768, 0.3373], ["O", 0.7307, 0.0315, 0.7489], ["La", 0.3797, 0.3971, 0.951], ["Ti", 0.4218, 0.0825, 0.8923], ["O", 0.6897, 0.3125, 0.639], ["Ti", 0.3103, 0.8891, 0.3866], ["O", 0.0609, 0.449, 0.6548], ["N", 0.6641, 0.5798, 0.6337], ["O", 0.2597, 0.7581, 0.7194], ["O", 0.7351, 0.5453, 0.3867], ["O", 0.0347, 0.9172, 0.1684], ["O", 0.4701, 0.6614, 0.7907], ["O", 0.9588, 0.5077, 0.1791], ["Ti", 0.0556, 0.2198, 0.3893], ["O", 0.4607, 0.7434, 0.5596], ["O", 0.7008, 0.5582, 0.1639], ["O", 0.9437, 0.089, 0.7967], ["Ti", 0.9886, 0.5483, 0.5362], ["Ti", 0.8753, 0.9531, 0.7262], ["La", 0.3603, 0.7819, 0.9331], ["N", 0.1038, 0.0118, 0.9595], ["N", 0.4451, 0.9819, 0.0272], ["O", 0.5997, 0.459, 0.9002], ["Ti", 0.7657, 0.7104, 0.5956], ["O", 0.7774, 0.3005, 0.8556], ["O", 0.3054, 0.7232, 0.3568], ["Ti", 0.4792, 0.9143, 0.172]]}, "run_times": ["r²SCAN and HSE06 on the channel's crystal in our DFT code (8 atoms): 8 s on 16 vCPUs (Intel Xeon).", "melt, quench and vibrations of the glass with PET-MAD, 6 runs (106 atoms): 1,909 to 2,407 s each on 4 vCPUs (AMD EPYC).", "r²SCAN relaxation of the glass in our DFT code, 6 runs (106 atoms): 235 to 516 s each on 16 vCPUs (Intel Xeon).", "levels of the glass in our DFT code, once with HSE06 and twice with dielectric-dependent PBE0, 6 runs (106 atoms): 473 to 537 s each on 16 vCPUs (Intel Xeon).", "melt and quench of the insulator on the channel with PET-MAD, 10 runs (274 atoms): 665 to 1,667 s each on 16 vCPUs (AMD EPYC, Intel Xeon).", "r²SCAN relaxation of the stack in our DFT code, 10 runs (370 atoms): 268 to 507 s each on 16 vCPUs (Intel Xeon)."]}